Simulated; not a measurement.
{"formula": "Hf3Ni4Si4", "space_group": "Immm", "property": "relaxed structure and formation energy", "method": {"name": "r²SCAN", "program": "dft", "known_error": "On alloys and other crystals with few anions or none in our tests, it missed measured formation enthalpies by 0.05 eV per atom and volumes by 1.5% on average. Its competing phases and elements may have used any of our builds. Put on one zero, their energies agreed within 0.13 meV per atom in nine of ten, but about one magnetic run in fifty ended in another state."}, "notes": ["A learned potential took the relaxation's first steps, and DFT finished it. No distortion of lower symmetry was looked for, except any that an order of spins or orbitals brings, so the crystal may be unstable against one.", "The values with spin–orbit coupling rest on a further run, with no atom moved. All the others leave it out.", "The hull is built from a list of measured and predicted phases of these elements, in the same method. Most of those were relaxed by a learned potential and then loosely by DFT, which in a few left the potential's cell as it was.", "In our tests the cohesive energies of 22 transition metals missed by 0.4 eV per atom on average, and a compound carries its elements' errors in proportion.", "The states at the Fermi level are averaged over about 0.1 eV.", "A label such as Hf1 counts that element's sites, in the structure's order.", "The formation energy is relative to hcp Hf, ferromagnetic fcc Ni and diamond Si.", "Our list of phases has no other structure of this formula, so none was compared."], "values": {"formation_energy_eV_per_atom": -0.873, "energy_above_hull_meV_per_atom": 0, "cohesive_energy_eV_per_atom": 6.0, "band_gap_eV": 0.0, "states_at_fermi_level_per_eV_per_atom": 0.22, "unenhanced_sommerfeld_coefficient_mJ_per_K2_per_mol_of_atoms": 0.51, "density_g_per_cm3": 9.63, "volume_Å3_per_atom": 13.84, "magnetic_order": "none", "formation_energy_with_spin_orbit_eV_per_atom": -0.872, "band_gap_with_spin_orbit_eV": 0.0, "states_at_fermi_level_with_spin_orbit_per_eV_per_atom": 0.22, "dimensions_of_bonding": 3, "is_polar": false, "nearest_neighbours_Å": {"Ni–Si": 2.32, "Hf–Si": 2.69}, "neighbours": {"Hf1": "6 Si (2 at 2.69 and 4 at 2.72 Å), 8 Ni at 3.19 Å and 4 Hf at 3.54 Å", "Hf2": "6 Si at 2.77 Å, 6 Ni (4 at 2.77 and 2 at 2.78 Å) and 3 Hf (1 at 3.18 and 2 at 3.54 Å) [2 more Si at 3.35 Å]", "Ni": "4 Si (1 at 2.32, 2 at 2.34 and 1 at 2.35 Å), 3 Ni (1 at 2.52 and 2 at 2.74 Å) and 5 Hf (2 at 2.77, 1 at 2.78 and 2 at 3.19 Å)", "Si1": "2 Ni at 2.32 Å, 1 Si at 2.46 Å and 6 Hf (2 at 2.72 and 4 at 2.77 Å)", "Si2": "6 Ni (4 at 2.34 and 2 at 2.35 Å) and 3 Hf (1 at 2.69 and 2 at 2.77 Å)"}, "lowest_mixture_of_other_formulas": [{"formula": "HfNiSi", "space_group": "Pnma", "share_of_atoms": 0.545, "formation_energy_eV_per_atom": -0.912, "structure_is_from": "the Materials Project"}, {"formula": "HfNi2Si2", "space_group": "I4/mmm", "share_of_atoms": 0.455, "formation_energy_eV_per_atom": -0.774, "structure_is_from": "the Materials Project"}], "energy_above_that_mixture_meV_per_atom": -24}, "structure": {"cell": {"a": 3.828, "b": 6.331, "c": 12.564}, "sites": [["Hf", "2a", 0, 0, 0], ["Hf", "4j", 0.5, 0, 0.3736], ["Ni", "8l", 0, 0.3009, 0.3237], ["Si", "4h", 0, 0.1944, 0.5], ["Si", "4i", 0, 0, 0.2142]], "relaxed_in": "r²SCAN", "before_relaxation": {"source": "a calculated one from the Alexandria database", "space_group": "Immm", "cell": {"a": 3.85, "b": 6.373, "c": 12.675}, "sites": [["Hf", "2a", 0, 0, 0], ["Hf", "4j", 0.5, 0, 0.3734], ["Ni", "8l", 0, 0.3008, 0.3246], ["Si", "4h", 0, 0.1943, 0.5], ["Si", "4i", 0, 0, 0.2143]]}}, "notes_on_the_results": {"notes": ["The relaxed crystal is itself among the listed phases, one built by analogy with a form of Hf₃Ni₄Ge₄.", "No lower state came from starting with parallel spins.", "It has no gap, as the valence and conduction bands overlap, by at least 0.47 eV.", "With spin–orbit coupling it has no gap, as the valence and conduction bands overlap by at least 0.41 eV. Without it there is none, as they overlap by at least 0.47 eV. The two overlaps come from different k-points, so a change in them needn't all be the coupling's."]}, "run_times": {"relaxation_and_ground_state": ["The learned potential PET-OMat, first guess at the structure, which DFT may not use (11 atoms): 10 s on 4 vCPUs (AMD EPYC).", "r²SCAN single point, 5 runs (11 atoms): from 17 s (72 k-points, spin-polarised) to 53 s (648 k-points) on 4 vCPUs (Intel Xeon), summing to 2.5 min.", "r²SCAN relaxation (11 atoms, 240 k-points, 5 steps): 10 s on 16 vCPUs (AMD EPYC).", "r²SCAN single point with band energies, 2 runs (11 atoms, 320 k-points): 15 s (bands at 249 k-points) and 34 s (bands at 768 k-points) on 16 vCPUs (AMD EPYC).", "r²SCAN single point with band energies, 2 runs (11 atoms, 320 k-points): 26 s (bands at 25 k-points) and 31 s (bands at 37 k-points) on 4 vCPUs (Intel Xeon).", "r²SCAN single point with density of states (11 atoms, 135 k-points, 1,080-point k-mesh for the density of states): 11 s on 16 vCPUs (AMD EPYC).", "r²SCAN+SOC single point with density of states (11 atoms, 135 k-points, 1,080-point k-mesh for the density of states): 27 s on 16 vCPUs (AMD EPYC).", "r²SCAN+SOC single point with band energies (11 atoms, 135 k-points, bands at 13 k-points): 14 s on 16 vCPUs (AMD EPYC).", "Together these used 44 vCPU-minutes."]}}